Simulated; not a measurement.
{"formula": "Pb2OBrF", "space_group": "Cmme", "property": "effective masses", "method": {"name": "r²SCAN without spin–orbit coupling or phonons, as the bare bands' conductivity masses, averaged over each edge's carriers at 300 K", "program": "The DFT code and BoltzTraP2 26.3.1", "known_error": "Without spin–orbit coupling, masses in compounds of Tl, Pb, Bi, Po or At can be far off, and in our tests on two lead chalcogenides were about four times the measured ones or more."}, "notes": ["A carrier's mass is the harmonic mean over directions.", "The distance to the next band is the least at one k-point, among the states within 0.1 eV of the edge.", "Spin–orbit coupling on its heavy atoms can change the masses markedly.", "Coordinates of k are in the reciprocal axes of the conventional cell.", "The remaining notes are on the crystal's structure and ground state.", "The gap in r²SCAN is typically 20 to 30% too narrow, by our tests.", "With spin–orbit coupling a gap in r²SCAN is usually too narrow, so it needn't be nearer the real one than the gap without."], "values": {"electron_mass_mₑ": 0.36, "electron_masses_by_direction_mₑ": {"along a": 0.31, "along c": 0.35, "along b": 0.46}, "electron_density_of_states_mass_mₑ": 0.36, "effective_density_of_conduction_states_at_300_K_per_cm3": 5.4e+18, "conduction_bottom_at": "Γ", "distance_to_the_next_conduction_band_eV": 0.61, "hole_mass_mₑ": 1.7, "hole_masses_by_direction_mₑ": {"along a": 1.1, "along c": 2.0, "along b": 2.8}, "hole_density_of_states_mass_mₑ": 2.8, "effective_density_of_valence_states_at_300_K_per_cm3": 1.2e+20, "valence_top_at": "near k = (0.53, 0.02, 0.5)", "distance_to_the_next_valence_band_eV": 0.0}, "structure": {"cell": {"a": 5.829, "b": 12.969, "c": 5.844}, "sites": [["Pb", "8m", 0, 0.0985, 0.2203], ["O", "4a", 0.25, 0, 0], ["Br", "4g", 0, 0.25, 0.7695], ["F", "4b", 0.25, 0, 0.5]], "relaxed_in": "r²SCAN", "starting_structure": "a calculated one from the Materials Project"}, "ground_state": {"method": "r²SCAN", "program": "dft", "energy_above_hull_meV_per_atom": 0, "magnetic_order": "none"}, "run_times": {"this_property": ["r²SCAN single point with band energies, 3 runs (10 atoms, 48 k-points): from 7 s (bands at 1 k-point) to 13 s (bands at 60 k-points) on 4 vCPUs, summing to 31 s.", "r²SCAN single point with band energies, 4 runs (10 atoms, 48 k-points): from 9 s (bands at 255 k-points) to 11 s (bands at 320 k-points) on 16 vCPUs (AMD EPYC), summing to 41 s.", "BoltzTraP2, band interpolation and Boltzmann transport (10 atoms, 3 bands, 596 irreducible k-points): 23 s on 4 vCPUs (AMD EPYC).", "Together these used 15 vCPU-minutes."]}}